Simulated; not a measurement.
{"formula": "Ba2BiFeS5", "space_group": "Pnma", "property": "a calculation that gave no result", "of": "relaxed structure and ground state", "method": {"name": "optB86b-vdW", "program": "VASP 6.6.1", "in_general": "The crystal is relaxed with density functional theory in VASP, a plane-wave PAW code, using optB86b-vdW, a nonlocal van der Waals functional, with spin. DFT starts from a learned potential's guess (PET-MAD or PET-OMat) where that lies near the starting structure, and from the starting structure too where the guess goes far. A few collinear magnetic orders are tried wherever a moment survives, and the relaxation keeps the starting symmetry unless such an order lowers it. All this is at 0 K, for perfectly ordered crystals, without zero-point energy, spin–orbit coupling or a Hubbard U. VASP gives the energies, forces and stresses, and our own optimiser moves the atoms and the cell, with the stress corrected for the finite cutoff."}, "notes": ["Its times may leave out other runs that it had begun."], "structure": {"relaxed_in": null, "starting_structure": "a measured one from the Crystallography Open Database", "before_relaxation": {"space_group": "Pnma", "cell": {"a": 12.121, "b": 8.913, "c": 8.837}, "sites": [["Ba", "8d", 0.1774, 0.0089, 0.1166], ["Bi", "4c", 0.4827, 0.25, 0.9673], ["Fe", "4c", 0.4052, 0.25, 0.3279], ["S", "4c", 0.0054, 0.25, 0.963], ["S", "4c", 0.2249, 0.25, 0.3835], ["S", "4c", 0.2854, 0.25, 0.8737], ["S", "8d", 0.0552, 0.5457, 0.6815]]}}, "notes_on_the_results": {"notes": ["It was stopped before it finished."]}, "run_times": {"this_calculation": ["The learned potential PET-OMat, first guess at the structure, which DFT may not use (36 atoms): 11 s on 4 vCPUs (AMD EPYC).", "VASP, optB86b-vdW single point, 17 runs: from 4.1 min (36 atoms, 18 k-points, light settings) to 91 min (72 atoms, 9 k-points, spin-polarised, light settings) on 32 vCPUs, summing to 7.2 h.", "The learned potential PET-OMat, finite-difference Hessian to precondition DFT's relaxation, 2 runs: 10 s (36 atoms) and 19 s (72 atoms) on 4 vCPUs.", "VASP, optB86b-vdW relaxation, 2 runs (spin-polarised): 45 min (36 atoms, 18 k-points, 5 steps) and 3.4 h (72 atoms, 9 k-points, 3 steps) on 32 vCPUs (Intel Xeon).", "VASP, optB86b-vdW single point with band energies, unfinished (72 atoms, 12 k-points, spin-polarised): 10 h on 32 vCPUs (Intel Xeon).", "Together these used 683 vCPU-hours."]}}